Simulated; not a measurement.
{"formula": "Li2ZrF6", "space_group": "P-31m", "property": "effective masses", "method": {"name": "r²SCAN without spin–orbit coupling or phonons, as the bare bands' conductivity masses, averaged over each edge's carriers at 300 K", "program": "The DFT code and BoltzTraP2 26.3.1"}, "notes": ["A carrier's mass is the harmonic mean over directions.", "The distance to the next band is the least at one k-point, among the states within 0.1 eV of the edge.", "The remaining notes are on the crystal's structure and ground state.", "The gap of a halide in r²SCAN is typically 25 to 35% too narrow, by our tests."], "caution": "Some of these results are doubtful; see the notes after them.", "values": {"electron_mass_mₑ": 9.7, "electron_masses_by_direction_mₑ": {"in the ab plane": 8.1, "along c": 16}, "electron_density_of_states_mass_mₑ": 15, "effective_density_of_conduction_states_at_300_K_per_cm3": 1.5e+21, "conduction_bottom_at": "M", "distance_to_the_next_conduction_band_eV": 0.0, "hole_mass_mₑ": 7.9, "hole_masses_by_direction_mₑ": {"in the ab plane": 10, "along c": 5.3}, "hole_density_of_states_mass_mₑ": 23, "effective_density_of_valence_states_at_300_K_per_cm3": 2.8e+21, "valence_top_at": "Γ", "distance_to_the_next_valence_band_eV": 0.0}, "structure": {"cell": {"a": 4.951, "c": 4.642}, "sites": [["Li", "2c", "1/3", "2/3", 0], ["Zr", "1b", 0, 0, 0.5], ["F", "6k", 0.3304, 0, 0.2431]], "relaxed_in": "r²SCAN", "starting_structure": "a measured one from the Crystallography Open Database"}, "ground_state": {"method": "r²SCAN", "program": "dft", "energy_above_hull_meV_per_atom": 0, "magnetic_order": "none"}, "notes_on_the_results": {"on_the_method": {"known_error": "We have no test on bands as narrow as its electrons' and holes', whose masses depend strongly on the functional, and whose real carriers often hop as small polarons."}}, "run_times": {"this_property": ["r²SCAN single point with band energies, 2 runs (9 atoms, 5×5×5 k-mesh): 7 s (bands at 88 k-points) and 12 s (bands at 154 k-points) on 4 vCPUs.", "r²SCAN single point with band energies, 3 runs (9 atoms, 5×5×5 k-mesh): from 5 s (bands at 283 k-points) to 6 s (bands at 320 k-points) on 16 vCPUs (AMD EPYC), summing to 16 s.", "BoltzTraP2, band interpolation and Boltzmann transport (9 atoms, 9 bands, 485 irreducible k-points): 17 s on 4 vCPUs (AMD EPYC).", "Together these used 6.7 vCPU-minutes."]}}